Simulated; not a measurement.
{"formula": "MgPd8Ga2", "space_group": "C2/m", "property": "optical response and colour of a metal", "method": {"name": "r²SCAN", "program": "dft", "known_error": "In our tests on 21 metals, its reflectance near 633 nm missed the measured one by 4 percentage points in the median, but by 19 to 28 in copper, TiN and AuAl₂, and in an earlier test by 38 in VN."}, "notes": ["The spectrum is that of independent particles, without local fields or spin–orbit coupling. The free electrons' damping isn't calculated, but taken as 0.1 eV. The transitions between bands are smeared by 0.1 eV, and their lifetimes, which would smooth peaks and dips, are left out.", "A reflectance is a flat surface's at normal incidence, and the colour is that of its mirror reflection in daylight. They and ε are means over polarisations. The film is free-standing and has that mean ε, and the sunlight is AM1.5G. The sphere is far smaller than the wavelength, and a value for a range is a mean over photon energy.", "The lowest plasmon is taken as the first energy at which ε₁ rises through zero with an ε₂ under 2, or under 5 if that zero is sharp."], "structure": {"cell": {"a": 13.585, "b": 4.083, "c": 6.294, "beta": 109.97}, "sites": [["Mg", "2a", 0, 0, 0], ["Pd", "4i", 0.104, 0, 0.4706], ["Pd", "4i", 0.1779, 0, 0.9311], ["Pd", "4i", 0.346, 0, 0.7784], ["Pd", "4i", 0.4591, 0, 0.2705], ["Ga", "4i", 0.2828, 0, 0.3398]], "relaxed_in": "r²SCAN", "starting_structure": "a calculated one from the Alexandria database"}, "values": {"unscreened_plasma_energy_of_free_electrons_eV": 4.67, "least_unscreened_plasma_energy_over_polarisations_eV": 4.26, "polarisation_of_plasmon_and_onset": "in the direction in which the crystal conducts best", "lowest_plasmon_eV": null, "interband_onset_eV": null, "reflectance_percent": {"450 nm": 55, "550 nm": 58, "633 nm": 61, "650 nm": 62}, "permittivity_at_633_nm": {"ε1": -7.3, "ε2": 17}, "interband_ε2": {"0.5 eV": 66, "0.75 eV": 40, "1 eV": 34, "1.25 eV": 30, "1.5 eV": 23, "2 eV": 17, "3 eV": 10, "5 eV": 5.6}, "plasmonic_quality_−ε1/ε2_at_633_nm": 0.42, "colour_CIELAB": {"L*": 81, "a*": 1, "b*": 3, "C*": 3}, "sunlight_absorbed_by_an_opaque_piece_percent": 35, "daylight_through_a_10_nm_film_percent": 27, "width_of_hyperbolic_range_eV": 0.0, "absorption_of_a_small_sphere_in_water_um2_per_um3": {"400 to 700 nm": 19, "700 to 1350 nm": 5.0}, "mean_interband_ε2_from_800_to_2500_nm": 36}, "ground_state": {"method": "r²SCAN", "program": "dft", "energy_above_hull_meV_per_atom": 30, "magnetic_order": "none"}, "notes_on_the_results": {"notes": ["The free electrons' plasma energy is 4.67 eV (5.1 along a, 4.6 perpendicular to the ab plane and 4.3 along b). The plasmon is given for light polarised in the direction in which the crystal conducts best. That polarisation's ε₁ first rises through zero at 6.50 eV, but with an ε₂ of 3.9 that is too damped to count as a plasmon. With such a loss a zero counts only if its width is under a fifth of its energy, and this one's width is more than that energy. That polarisation has no plasmon up to 24 eV.", "For light polarised in the direction in which the crystal conducts best, the ε₂ of the transitions between bands is already over 1 at 0.3 eV, the lowest energy that is looked at, so no onset is given.", "At 633 nm, depending on the polarisation, the reflectance runs from 58 to 63%, a contrast of 5 points.", "The absorption of a small sphere of it in water has no strong, clear peak between 0.5 and 5 eV, but rises to 72 μm² per μm³ by 5 eV. The sphere's plasmon needs ε₁ near −3.5 and a small ε₂.", "From 6.39 eV to 6.91 eV, ε₁ is negative for one polarisation and positive for another, and that is the widest of several such stretches. But to count as hyperbolic it has to be larger in size than ε₂ in both, and no such range is 0.05 eV wide. Within that stretch it comes nearest at 6.65 eV, where ε is −0.25 + 3.7i along b and 0.23 + 3.6i at 35° from a."]}, "run_times": {"this_property": ["r²SCAN single point with independent-particle optics (11 atoms, 432 k-points, 183 bands, k·p interpolation between the k-points): 83 s on 16 vCPUs (AMD EPYC)."]}}